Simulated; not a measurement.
{"series": "HCl splitting across P–O in amorphous films", "what_changes": "the film", "about": "These values are gathered from the members' own records, and the series may have further members that aren't given here. A pair of members is compared in the methods that have both. The methods disagree on it if two put it in opposite orders, each by more than any stated margin, and it's otherwise too close to tell if one is within that margin. Signs are counted likewise. A percentage is null where the mean size is within the margin. Agreement between methods doesn't show that they're right.", "quantities": [{"quantity": "the lowest top over the free gas, in eV", "methods_and_checks": ["Plane-wave PAW DFT in VASP 6.6.1, at Γ, in periodic amorphous cells with no surface, which a learned potential quenched or annealed and DFT relaxed. The learned potential PET-MAD searched the bonds, and r²SCAN+rVV10 repeated a few. The other methods are single points at its structures. A molecule H–Y splits across a bond M–X, to give M–Y and X–H. It reacts, with no second one to help it, and energies have no zero-point term. A top is a path's highest saddle, and its barrier counts from the lowest minimum found before it, inside the film. A lowest value is among the few bonds that DFT repeated, and a typical one is a mean over about three near the potential's median. Energies over the free gas include the strain of making room in a cell of fixed volume, which a surface would spare, and which can outweigh the bonds' own energies in a dense film or for a large molecule. At a metal, Y usually ends among several cations, of which M is only one and needn't be the nearest, so a film's different bonds can give much the same products. In a silicate X may have no second Si, so that the reaction there cuts no bridge between two Si. These reactions missed our thin check against measurements: the lowest energies of reaction were about 1.1 eV (530%) too low, the measured ones lay between our lowest and typical ones, and one of three orders was wrong. In small molecules all four functionals put such tops about 0.2 eV (15%) under CCSD(T)'s, so their agreement doesn't bound the error. A typical value is also unsure by about 0.2 eV (11 to 27%), from the choice of bonds. In films with a metal, a harder search moved values by up to 0.4 eV (about half their size), and a large molecule's typical ones by far more."], "members": [{"member": "borophosphosilicate glass with three B and two P to 14 Si", "note": "Of the 6 bonds studied, the molecule splits at another bond first at 1.", "r²SCAN+rVV10": 0.89, "r²SCAN": 1.19, "rev-vdW-DF2": 0.87, "PBE0-D3(BJ)": 0.99}, {"member": "phosphosilicate glass with one P to eight Si", "note": "The path's stretches weren't all joined by saddles' own descents, so it may have a further hump.", "r²SCAN+rVV10": 1.19, "r²SCAN": 1.52, "rev-vdW-DF2": 1.21, "PBE0-D3(BJ)": 1.3}], "agreement": {"margin": 0.1, "all methods": {"on_each_member's_sign": {"agree": 2, "disagree": 0}, "on_each_pair's_order": {"agree": 1, "disagree": 0}}, "r²SCAN against r²SCAN+rVV10": {"on_each_member's_sign": {"agree": 2, "disagree": 0}, "on_each_pair's_order": {"agree": 1, "disagree": 0}, "mean_difference": 0.315, "mean_absolute_difference_as_percent_of_the_mean_size": 30.3, "mean_absolute_difference_in_changes_between_members_as_percent_of_their_mean_size": 10.0}, "rev-vdW-DF2 against r²SCAN+rVV10": {"on_each_member's_sign": {"agree": 2, "disagree": 0}, "on_each_pair's_order": {"agree": 1, "disagree": 0}, "mean_difference": 0.0, "mean_absolute_difference_as_percent_of_the_mean_size": 1.9, "mean_absolute_difference_in_changes_between_members_as_percent_of_their_mean_size": 13.3}, "PBE0-D3(BJ) against r²SCAN+rVV10": {"on_each_member's_sign": {"agree": 2, "disagree": 0}, "on_each_pair's_order": {"agree": 1, "disagree": 0}, "mean_difference": 0.105, "mean_absolute_difference_as_percent_of_the_mean_size": 10.1, "mean_absolute_difference_in_changes_between_members_as_percent_of_their_mean_size": 3.3}}}, {"quantity": "the barrier at the bond with the lowest top, in eV", "methods_and_checks": ["Plane-wave PAW DFT in VASP 6.6.1, at Γ, in periodic amorphous cells with no surface, which a learned potential quenched or annealed and DFT relaxed. The learned potential PET-MAD searched the bonds, and r²SCAN+rVV10 repeated a few. The other methods are single points at its structures. A molecule H–Y splits across a bond M–X, to give M–Y and X–H. It reacts, with no second one to help it, and energies have no zero-point term. A top is a path's highest saddle, and its barrier counts from the lowest minimum found before it, inside the film. A lowest value is among the few bonds that DFT repeated, and a typical one is a mean over about three near the potential's median. Energies over the free gas include the strain of making room in a cell of fixed volume, which a surface would spare, and which can outweigh the bonds' own energies in a dense film or for a large molecule. At a metal, Y usually ends among several cations, of which M is only one and needn't be the nearest, so a film's different bonds can give much the same products. In a silicate X may have no second Si, so that the reaction there cuts no bridge between two Si. These reactions missed our thin check against measurements: the lowest energies of reaction were about 1.1 eV (530%) too low, the measured ones lay between our lowest and typical ones, and one of three orders was wrong. In small molecules all four functionals put such tops about 0.2 eV (15%) under CCSD(T)'s, so their agreement doesn't bound the error. A typical value is also unsure by about 0.2 eV (11 to 27%), from the choice of bonds. In films with a metal, a harder search moved values by up to 0.4 eV (about half their size), and a large molecule's typical ones by far more."], "members": [{"member": "borophosphosilicate glass with three B and two P to 14 Si", "note": "Of the 6 bonds studied, the molecule splits at another bond first at 1.", "r²SCAN+rVV10": 1.41, "r²SCAN": 1.43, "rev-vdW-DF2": 1.3, "PBE0-D3(BJ)": 1.47}, {"member": "phosphosilicate glass with one P to eight Si", "note": "The path's stretches weren't all joined by saddles' own descents, so it may have a further hump.", "r²SCAN+rVV10": 1.52, "r²SCAN": 1.55, "rev-vdW-DF2": 1.38, "PBE0-D3(BJ)": 1.55}], "agreement": {"margin": 0.1, "all methods": {"on_each_member's_sign": {"agree": 2, "disagree": 0}, "on_each_pair's_order": {"agree": 0, "disagree": 0, "too_close_to_tell": 1}}, "r²SCAN against r²SCAN+rVV10": {"on_each_member's_sign": {"agree": 2, "disagree": 0}, "on_each_pair's_order": {"agree": 1, "disagree": 0}, "mean_difference": 0.025, "mean_absolute_difference_as_percent_of_the_mean_size": 1.7, "mean_absolute_difference_in_changes_between_members_as_percent_of_their_mean_size": 9.1}, "rev-vdW-DF2 against r²SCAN+rVV10": {"on_each_member's_sign": {"agree": 2, "disagree": 0}, "on_each_pair's_order": {"agree": 0, "disagree": 0, "too_close_to_tell": 1}, "mean_difference": -0.125, "mean_absolute_difference_as_percent_of_the_mean_size": 8.5, "mean_absolute_difference_in_changes_between_members_as_percent_of_their_mean_size": 27.3}, "PBE0-D3(BJ) against r²SCAN+rVV10": {"on_each_member's_sign": {"agree": 2, "disagree": 0}, "on_each_pair's_order": {"agree": 0, "disagree": 0, "too_close_to_tell": 1}, "mean_difference": 0.045, "mean_absolute_difference_as_percent_of_the_mean_size": 3.1, "mean_absolute_difference_in_changes_between_members_as_percent_of_their_mean_size": 27.3}}}, {"quantity": "the lowest energy of reaction, in eV", "methods_and_checks": ["Plane-wave PAW DFT in VASP 6.6.1, at Γ, in periodic amorphous cells with no surface, which a learned potential quenched or annealed and DFT relaxed. The learned potential PET-MAD searched the bonds, and r²SCAN+rVV10 repeated a few. The other methods are single points at its structures. A molecule H–Y splits across a bond M–X, to give M–Y and X–H. It reacts, with no second one to help it, and energies have no zero-point term. A top is a path's highest saddle, and its barrier counts from the lowest minimum found before it, inside the film. A lowest value is among the few bonds that DFT repeated, and a typical one is a mean over about three near the potential's median. Energies over the free gas include the strain of making room in a cell of fixed volume, which a surface would spare, and which can outweigh the bonds' own energies in a dense film or for a large molecule. At a metal, Y usually ends among several cations, of which M is only one and needn't be the nearest, so a film's different bonds can give much the same products. In a silicate X may have no second Si, so that the reaction there cuts no bridge between two Si. These reactions missed our thin check against measurements: the lowest energies of reaction were about 1.1 eV (530%) too low, the measured ones lay between our lowest and typical ones, and one of three orders was wrong. In small molecules all four functionals put such tops about 0.2 eV (15%) under CCSD(T)'s, so their agreement doesn't bound the error. A typical value is also unsure by about 0.2 eV (11 to 27%), from the choice of bonds. In films with a metal, a harder search moved values by up to 0.4 eV (about half their size), and a large molecule's typical ones by far more."], "members": [{"member": "borophosphosilicate glass with three B and two P to 14 Si", "r²SCAN+rVV10": -0.19, "r²SCAN": 0.09, "rev-vdW-DF2": -0.1, "PBE0-D3(BJ)": -0.11}, {"member": "phosphosilicate glass with one P to eight Si", "r²SCAN+rVV10": -0.24, "r²SCAN": 0.01, "rev-vdW-DF2": -0.22, "PBE0-D3(BJ)": -0.22}], "agreement": {"margin": 0.1, "all methods": {"on_each_member's_sign": {"agree": 0, "disagree": 0, "too_close_to_tell": 2}, "on_each_pair's_order": {"agree": 0, "disagree": 0, "too_close_to_tell": 1}}, "r²SCAN against r²SCAN+rVV10": {"on_each_member's_sign": {"agree": 0, "disagree": 0, "too_close_to_tell": 2}, "on_each_pair's_order": {"agree": 0, "disagree": 0, "too_close_to_tell": 1}, "mean_difference": 0.265, "mean_absolute_difference_as_percent_of_the_mean_size": 123.3, "mean_absolute_difference_in_changes_between_members_as_percent_of_their_mean_size": null}, "rev-vdW-DF2 against r²SCAN+rVV10": {"on_each_member's_sign": {"agree": 1, "disagree": 0, "too_close_to_tell": 1}, "on_each_pair's_order": {"agree": 0, "disagree": 0, "too_close_to_tell": 1}, "mean_difference": 0.055, "mean_absolute_difference_as_percent_of_the_mean_size": 25.6, "mean_absolute_difference_in_changes_between_members_as_percent_of_their_mean_size": null}, "PBE0-D3(BJ) against r²SCAN+rVV10": {"on_each_member's_sign": {"agree": 2, "disagree": 0}, "on_each_pair's_order": {"agree": 0, "disagree": 0, "too_close_to_tell": 1}, "mean_difference": 0.05, "mean_absolute_difference_as_percent_of_the_mean_size": 23.3, "mean_absolute_difference_in_changes_between_members_as_percent_of_their_mean_size": null}}}, {"quantity": "a typical top over the free gas, in eV", "methods_and_checks": ["Plane-wave PAW DFT in VASP 6.6.1, at Γ, in periodic amorphous cells with no surface, which a learned potential quenched or annealed and DFT relaxed. The learned potential PET-MAD searched the bonds, and r²SCAN+rVV10 repeated a few. The other methods are single points at its structures. A molecule H–Y splits across a bond M–X, to give M–Y and X–H. It reacts, with no second one to help it, and energies have no zero-point term. A top is a path's highest saddle, and its barrier counts from the lowest minimum found before it, inside the film. A lowest value is among the few bonds that DFT repeated, and a typical one is a mean over about three near the potential's median. Energies over the free gas include the strain of making room in a cell of fixed volume, which a surface would spare, and which can outweigh the bonds' own energies in a dense film or for a large molecule. At a metal, Y usually ends among several cations, of which M is only one and needn't be the nearest, so a film's different bonds can give much the same products. In a silicate X may have no second Si, so that the reaction there cuts no bridge between two Si. These reactions missed our thin check against measurements: the lowest energies of reaction were about 1.1 eV (530%) too low, the measured ones lay between our lowest and typical ones, and one of three orders was wrong. In small molecules all four functionals put such tops about 0.2 eV (15%) under CCSD(T)'s, so their agreement doesn't bound the error. A typical value is also unsure by about 0.2 eV (11 to 27%), from the choice of bonds. In films with a metal, a harder search moved values by up to 0.4 eV (about half their size), and a large molecule's typical ones by far more."], "members": [{"member": "borophosphosilicate glass with three B and two P to 14 Si", "note": "It's over 3 bonds. A doubt at one of them: The path's stretches weren't all joined by saddles' own descents, so it may have a further hump. A doubt at one of them: The path's stretches weren't all joined by saddles' own descents, so it may have a further hump.", "r²SCAN+rVV10": 1.87, "r²SCAN": 2.17, "rev-vdW-DF2": 1.81, "PBE0-D3(BJ)": 1.98}, {"member": "phosphosilicate glass with one P to eight Si", "note": "It's over 3 bonds. A doubt at one of them: The path's stretches weren't all joined by saddles' own descents, so it may have a further hump. A doubt at one of them: The path's stretches weren't all joined by saddles' own descents, so it may have a further hump.", "r²SCAN+rVV10": 1.74, "r²SCAN": 2.04, "rev-vdW-DF2": 1.71, "PBE0-D3(BJ)": 1.81}], "agreement": {"margin": 0.1, "all methods": {"on_each_member's_sign": {"agree": 2, "disagree": 0}, "on_each_pair's_order": {"agree": 0, "disagree": 0, "too_close_to_tell": 1}}, "r²SCAN against r²SCAN+rVV10": {"on_each_member's_sign": {"agree": 2, "disagree": 0}, "on_each_pair's_order": {"agree": 1, "disagree": 0}, "mean_difference": 0.3, "mean_absolute_difference_as_percent_of_the_mean_size": 16.6, "mean_absolute_difference_in_changes_between_members_as_percent_of_their_mean_size": 0.0}, "rev-vdW-DF2 against r²SCAN+rVV10": {"on_each_member's_sign": {"agree": 2, "disagree": 0}, "on_each_pair's_order": {"agree": 0, "disagree": 0, "too_close_to_tell": 1}, "mean_difference": -0.045, "mean_absolute_difference_as_percent_of_the_mean_size": 2.5, "mean_absolute_difference_in_changes_between_members_as_percent_of_their_mean_size": 23.1}, "PBE0-D3(BJ) against r²SCAN+rVV10": {"on_each_member's_sign": {"agree": 2, "disagree": 0}, "on_each_pair's_order": {"agree": 1, "disagree": 0}, "mean_difference": 0.09, "mean_absolute_difference_as_percent_of_the_mean_size": 5.0, "mean_absolute_difference_in_changes_between_members_as_percent_of_their_mean_size": 30.8}}}, {"quantity": "a typical barrier, in eV", "methods_and_checks": ["Plane-wave PAW DFT in VASP 6.6.1, at Γ, in periodic amorphous cells with no surface, which a learned potential quenched or annealed and DFT relaxed. The learned potential PET-MAD searched the bonds, and r²SCAN+rVV10 repeated a few. The other methods are single points at its structures. A molecule H–Y splits across a bond M–X, to give M–Y and X–H. It reacts, with no second one to help it, and energies have no zero-point term. A top is a path's highest saddle, and its barrier counts from the lowest minimum found before it, inside the film. A lowest value is among the few bonds that DFT repeated, and a typical one is a mean over about three near the potential's median. Energies over the free gas include the strain of making room in a cell of fixed volume, which a surface would spare, and which can outweigh the bonds' own energies in a dense film or for a large molecule. At a metal, Y usually ends among several cations, of which M is only one and needn't be the nearest, so a film's different bonds can give much the same products. In a silicate X may have no second Si, so that the reaction there cuts no bridge between two Si. These reactions missed our thin check against measurements: the lowest energies of reaction were about 1.1 eV (530%) too low, the measured ones lay between our lowest and typical ones, and one of three orders was wrong. In small molecules all four functionals put such tops about 0.2 eV (15%) under CCSD(T)'s, so their agreement doesn't bound the error. A typical value is also unsure by about 0.2 eV (11 to 27%), from the choice of bonds. In films with a metal, a harder search moved values by up to 0.4 eV (about half their size), and a large molecule's typical ones by far more."], "members": [{"member": "borophosphosilicate glass with three B and two P to 14 Si", "note": "It's over 3 bonds. A doubt at one of them: The path's stretches weren't all joined by saddles' own descents, so it may have a further hump. A doubt at one of them: The path's stretches weren't all joined by saddles' own descents, so it may have a further hump.", "r²SCAN+rVV10": 2.1, "r²SCAN": 2.12, "rev-vdW-DF2": 1.95, "PBE0-D3(BJ)": 2.17}, {"member": "phosphosilicate glass with one P to eight Si", "note": "It's over 3 bonds. A doubt at one of them: The path's stretches weren't all joined by saddles' own descents, so it may have a further hump. A doubt at one of them: The path's stretches weren't all joined by saddles' own descents, so it may have a further hump.", "r²SCAN+rVV10": 2.1, "r²SCAN": 2.12, "rev-vdW-DF2": 1.95, "PBE0-D3(BJ)": 2.12}], "agreement": {"margin": 0.1, "all methods": {"on_each_member's_sign": {"agree": 2, "disagree": 0}, "on_each_pair's_order": {"agree": 0, "disagree": 0, "too_close_to_tell": 1}}, "r²SCAN against r²SCAN+rVV10": {"on_each_member's_sign": {"agree": 2, "disagree": 0}, "on_each_pair's_order": {"agree": 0, "disagree": 0, "too_close_to_tell": 1}, "mean_difference": 0.02, "mean_absolute_difference_as_percent_of_the_mean_size": 1.0, "mean_absolute_difference_in_changes_between_members_as_percent_of_their_mean_size": null}, "rev-vdW-DF2 against r²SCAN+rVV10": {"on_each_member's_sign": {"agree": 2, "disagree": 0}, "on_each_pair's_order": {"agree": 0, "disagree": 0, "too_close_to_tell": 1}, "mean_difference": -0.15, "mean_absolute_difference_as_percent_of_the_mean_size": 7.1, "mean_absolute_difference_in_changes_between_members_as_percent_of_their_mean_size": null}, "PBE0-D3(BJ) against r²SCAN+rVV10": {"on_each_member's_sign": {"agree": 2, "disagree": 0}, "on_each_pair's_order": {"agree": 0, "disagree": 0, "too_close_to_tell": 1}, "mean_difference": 0.045, "mean_absolute_difference_as_percent_of_the_mean_size": 2.1, "mean_absolute_difference_in_changes_between_members_as_percent_of_their_mean_size": null}}}, {"quantity": "a typical energy of reaction, in eV", "methods_and_checks": ["Plane-wave PAW DFT in VASP 6.6.1, at Γ, in periodic amorphous cells with no surface, which a learned potential quenched or annealed and DFT relaxed. The learned potential PET-MAD searched the bonds, and r²SCAN+rVV10 repeated a few. The other methods are single points at its structures. A molecule H–Y splits across a bond M–X, to give M–Y and X–H. It reacts, with no second one to help it, and energies have no zero-point term. A top is a path's highest saddle, and its barrier counts from the lowest minimum found before it, inside the film. A lowest value is among the few bonds that DFT repeated, and a typical one is a mean over about three near the potential's median. Energies over the free gas include the strain of making room in a cell of fixed volume, which a surface would spare, and which can outweigh the bonds' own energies in a dense film or for a large molecule. At a metal, Y usually ends among several cations, of which M is only one and needn't be the nearest, so a film's different bonds can give much the same products. In a silicate X may have no second Si, so that the reaction there cuts no bridge between two Si. These reactions missed our thin check against measurements: the lowest energies of reaction were about 1.1 eV (530%) too low, the measured ones lay between our lowest and typical ones, and one of three orders was wrong. In small molecules all four functionals put such tops about 0.2 eV (15%) under CCSD(T)'s, so their agreement doesn't bound the error. A typical value is also unsure by about 0.2 eV (11 to 27%), from the choice of bonds. In films with a metal, a harder search moved values by up to 0.4 eV (about half their size), and a large molecule's typical ones by far more."], "members": [{"member": "borophosphosilicate glass with three B and two P to 14 Si", "note": "It's over 3 bonds.", "r²SCAN+rVV10": 0.37, "r²SCAN": 0.68, "rev-vdW-DF2": 0.41, "PBE0-D3(BJ)": 0.47}, {"member": "phosphosilicate glass with one P to eight Si", "note": "It's over 3 bonds.", "r²SCAN+rVV10": 0.48, "r²SCAN": 0.77, "rev-vdW-DF2": 0.53, "PBE0-D3(BJ)": 0.52}], "agreement": {"margin": 0.1, "all methods": {"on_each_member's_sign": {"agree": 2, "disagree": 0}, "on_each_pair's_order": {"agree": 0, "disagree": 0, "too_close_to_tell": 1}}, "r²SCAN against r²SCAN+rVV10": {"on_each_member's_sign": {"agree": 2, "disagree": 0}, "on_each_pair's_order": {"agree": 0, "disagree": 0, "too_close_to_tell": 1}, "mean_difference": 0.3, "mean_absolute_difference_as_percent_of_the_mean_size": 70.6, "mean_absolute_difference_in_changes_between_members_as_percent_of_their_mean_size": 18.2}, "rev-vdW-DF2 against r²SCAN+rVV10": {"on_each_member's_sign": {"agree": 2, "disagree": 0}, "on_each_pair's_order": {"agree": 1, "disagree": 0}, "mean_difference": 0.045, "mean_absolute_difference_as_percent_of_the_mean_size": 10.6, "mean_absolute_difference_in_changes_between_members_as_percent_of_their_mean_size": 9.1}, "PBE0-D3(BJ) against r²SCAN+rVV10": {"on_each_member's_sign": {"agree": 2, "disagree": 0}, "on_each_pair's_order": {"agree": 0, "disagree": 0, "too_close_to_tell": 1}, "mean_difference": 0.07, "mean_absolute_difference_as_percent_of_the_mean_size": 16.5, "mean_absolute_difference_in_changes_between_members_as_percent_of_their_mean_size": 54.5}}}]}